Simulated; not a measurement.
{"formula": "Ag2SnTe3", "space_group": "Cc", "property": "band gap under pressure", "method": {"name": "r²SCAN+rVV10, from cells of slightly less and more volume with the shape and atoms relaxed, at 0 K", "program": "dft", "known_error": "In our tests of r²SCAN on nine mostly stiff crystals without moments, the gap's dE/d ln V was on average 1.0 eV from the measured one and its dE/dP 7 meV per GPa, though a soft crystal's error per GPa can be many times that."}, "notes": ["The remaining notes are on the crystal's structure and ground state.", "r²SCAN+rVV10 puts Cu's and Ag's filled d levels too high, so such a compound's gap is typically 0.6 to 1.1 eV too narrow, and can close."], "caution": "Some of these results are doubtful; see the notes after them.", "values": {"gap_slope_with_pressure_meV_per_GPa": null, "gap_slope_with_log_volume_eV": null, "least_direct_gap_slope_with_log_volume_eV": null, "hydrostatic_bulk_modulus_GPa": 39.0}, "structure": {"cell": {"a": 7.773, "b": 13.669, "c": 7.814, "beta": 108.41}, "sites": [["Ag", "4a", 0, 0.0878, 0], ["Ag", "4a", 0.0363, 0.2592, 0.5285], ["Sn", "4a", 0.0391, 0.414, 0.034], ["Te", "4a", 0.3881, 0.0813, 0.1495], ["Te", "4a", 0.4082, 0.249, 0.6565], ["Te", "4a", 0.4105, 0.4144, 0.131]], "relaxed_in": "r²SCAN+rVV10", "starting_structure": "a calculated one from the Open Quantum Materials Database"}, "ground_state": {"method": "r²SCAN+rVV10", "program": "dft", "energy_above_hull_meV_per_atom": 39, "band_gap_eV": 0.1, "band_gap_with_spin_orbit_eV": 0.0, "magnetic_order": "none"}, "notes_on_the_results": {"notes": ["With 1% less and more volume (steps of 0.01 in ln V), and the shape and atoms relaxed, the pressure changes by +0.38 and −0.40 GPa, which is a bulk modulus of 39.0 GPa. Each 1% of volume changes a by 0.44%, b by 0.24% and c by 0.39%, and the angles too.", "The r²SCAN+rVV10 gap changes by +24 meV when squeezed and by −13 meV when stretched. Those make no single slope. The squeezed side alone gives a dE/d ln V of −2.39 eV and the stretched side −1.29, and neither counts as a result.", "The least direct gap changes by +20 meV when squeezed and by −9 meV when stretched. Those make no single slope. The squeezed side alone gives a dE/d ln V of −1.98 eV and the stretched side −0.91, and neither counts as a result.", "Spin–orbit coupling closes the gap in r²SCAN+rVV10, so these values, which leave it out, may be far off."]}, "run_times": {"this_property": ["r²SCAN+rVV10 relaxation in a fixed cell, 9 runs (12 atoms, 96 k-points): from 16 s (1 step) to 54 s (6 steps) on 16 vCPUs (AMD EPYC), summing to 5.7 min.", "r²SCAN+rVV10 single point with band energies, 3 runs (12 atoms, 4×4×4 k-mesh, bands at 96 k-points): 23 to 28 s each on 16 vCPUs (AMD EPYC), summing to 77 s.", "Together these used 1.9 vCPU-hours."]}}